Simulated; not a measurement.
{"formula": "RbAu", "space_group": "Pm-3m", "property": "spin–orbit splittings at the band edges", "method": {"name": "r²SCAN with spin–orbit coupling", "program": "dft", "known_error": "In our tests on 11 semiconductors with no atom heavier than tellurium, r²SCAN's split-off energies were typically 5% under the measured ones (in Carrier and Wei, arXiv:cond-mat/0403409), while its gaps are usually too narrow, and its spin splittings have had only one test against measurement (Sakano et al., arXiv:1205.3005)."}, "notes": ["The bands, and so the gap, were made self-consistent with spin–orbit coupling, with no atom moved.", "The crystal has an inversion, which with time reversal keeps every level twofold, so no band's spins are split.", "The remaining notes are on the crystal's structure and ground state.", "A real form can lie above another if it is made at high pressure or temperature. DFT can also misrank two forms, as r²SCAN puts rutile above anatase, and hcp Co above bcc.", "In an intermetallic compound, boride, carbide or silicide of a transition metal, the gap in r²SCAN can be too wide as well as too narrow."], "caution": "The crystal's structure or ground state is in some doubt; see the notes after the results.", "structure": {"cell": {"a": 4.098}, "sites": [["Rb", "1a", 0, 0, 0], ["Au", "1b", 0.5, 0.5, 0.5]], "relaxed_in": "r²SCAN", "starting_structure": "a measured one from the Crystallography Open Database"}, "values": {"r²SCAN_gap_without_the_coupling_eV": 0.53, "r²SCAN_gap_with_the_coupling_eV": 0.5, "valence_top_at": "R", "conduction_bottom_at": "X", "valence_spin_splitting_meV": 0, "valence_spin_splitting_coefficient_α_eV_Å": 0, "conduction_spin_splitting_meV": 0, "conduction_spin_splitting_coefficient_α_eV_Å": 0}, "ground_state": {"method": "r²SCAN", "program": "dft", "energy_above_hull_meV_per_atom": 24, "magnetic_order": "none"}, "notes_on_the_results": {"notes": ["Without the coupling, neither edge is a threefold level that lies clear of the other bands, so no split-off energy is given.", "The remaining notes are on the crystal's structure and ground state.", "The crystal lies 24 meV per atom above another structure of this formula, one from Alexandria in space group Cmcm."]}, "run_times": {"this_property": ["r²SCAN+SOC single point with band energies (2 atoms, 128 k-points, with a search for the band edges over many further k-points): 7 s on 4 vCPUs (AMD EPYC)."]}}